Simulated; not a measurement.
{"formula": "NaCoSeS", "space_group": "R3m", "property": "band gap", "method": {"name": "HSE06, without phonons or spin–orbit coupling, but for the values that name the coupling", "program": "dft", "known_error": "In our tests on eight compounds of Cr, Fe, Co or Ni without moments, HSE06's gap was always wider than the measured one, by 0.5 to 2.3 eV, about as much as it lay above plain r²SCAN's."}, "notes": ["If this gap lies between the filled and the empty d levels of Co, HSE06 may overstate it, since in pyrite it sets such levels over 1 eV farther apart than GW does (Zhang and Jiang, 2021, Front. Chem. 9, 747972).", "HSE06's band edges were sought on its k-mesh, at points where the ground state's bands lie at or near their edges, and where its own levels pointed to a narrower gap. So a place that symmetry doesn't fix is usually taken from those bands, and is only rough.", "The change that spin–orbit coupling makes to the gap is from HSE06 made self-consistent with it.", "Coordinates of k are in the reciprocal axes of the conventional cell."], "structure": {"cell": {"a": 3.508, "c": 19.861}, "sites": [["Na", "3a", 0, 0, 0], ["Co", "3a", 0, 0, 0.1569], ["Se", "3a", 0, 0, 0.5537], ["S", "3a", 0, 0, 0.7662]], "relaxed_in": "r²SCAN", "starting_structure": "a calculated one from the Alexandria database"}, "values": {"band_gap_eV": 1.52, "gap_type": "indirect", "valence_top_at": "zone-boundary point k = (0, 0, 1.5)", "conduction_bottom_at": "near k = (0, 0.26, 0.99)", "least_direct_gap_eV": 2.24, "least_direct_gap_at": "near k = (0, 0.25, 0.5)", "band_gap_with_spin_orbit_eV": 1.41, "least_direct_gap_with_spin_orbit_eV": 2.18}, "ground_state": {"method": "r²SCAN", "program": "dft", "energy_above_hull_meV_per_atom": 40, "band_gap_eV": 0.94, "magnetic_order": "none"}, "run_times": {"this_property": ["HSE06 single point with band energies (4 atoms, 256 k-points, bands at 4 k-points): 11 s on 16 vCPUs (AMD EPYC).", "r²SCAN+SOC single point with band energies (4 atoms, 196 k-points, with a search for the band edges over many further k-points): 20 s on 4 vCPUs (Intel Xeon).", "HSE06+SOC single point with band energies (4 atoms, 256 k-points, bands at 1 k-point): 2.1 min on 16 vCPUs (Intel Xeon).", "Together these used 38 vCPU-minutes."]}}